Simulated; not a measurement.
{"material": "amorphous Zn₀.₈Y₀.₂O₁.₁ on GaN", "family": "amorphous insulators on GaN and silicon carbide", "design": {"channel": "GaN", "host": "Zn", "guest": "Y", "share": 0.2, "nitrogen": 0}, "what": "one cell of amorphous Zn₀.₈Y₀.₂O₁.₁", "formula": "Y12Zn48O66", "method": "Quenched from the melt with the learned potential PET-MAD, which also gave the vibrations, and relaxed with its cell in r²SCAN (our DFT code). The gap with vibrations is from one snapshot, so its difference from the gap at rest is noisy. A gap is at Γ. It passes over one filled level for every 20 anions, and up to as many empty ones that are spread over fewer than ten atoms. The optical permittivity is from r²SCAN in VASP.", "check_against_measurements": {"summary": "Barriers for holes were compared with 18 photoemission values from three groups, mostly of simple oxides on GaN. A change of insulator within one group's values was 0.63 eV off, against 1.03 eV for predicting no change, but among the metal oxides alone it was hardly better than predicting no change. Barriers for electrons failed the same check (1.6 eV off, no better than no change), and oxynitrides, the interface's own dipole and the other properties are unchecked.", "properties": {"barrier for holes": {"bar": "missed, with an error in a change of 0.63 eV, where 0.5 was allowed and predicting no change gives 1.03", "least_change_taken_as_resolved": "0.65 eV"}}, "failed": {"barrier for electrons": "an error in a change of 1.63 eV, against a bar of 0.50 and 1.60 for predicting no change"}}, "known_limit": "Against 12 measured cases on GaN and SiC, ten of this method's conduction edges were within about 0.8 eV, as often high as low. MgO's was about 3 eV too low, and that of an oxide of Al and Ti 1.5 eV too high. So a change in the barrier for electrons between insulators was no better than predicting none.", "caveats": ["By our own rule, a cell is partly crystallised if its cations' strongest Bragg peak is over half a perfect crystal's. Glassy ones have 0.15 to 0.4 of it, and some lie between.", "The hybrid's gaps of these glasses can miss those of real films by about 2 eV either way. Silica's is 9.9 eV against a measured 8.9 (Afanas'ev and Stesmans, 2000), and MgO's barriers on GaN are 2.3 eV for holes and 0.1 for electrons, against a measured 1.2 and 2.8 (Supardan and colleagues, 2019)."], "quench_ps": 14.1, "partly_crystallised": false, "density_g_cm3": 5.269, "optical_permittivity_zz": 3.954, "gap_ev": {"r2scan": 1.91, "hse06": 3.09, "dielectric_dependent_pbe0": 3.842, "dielectric_dependent_pbe0_with_vibrations": 3.628}, "cations": {"Y": {"anions_around": 6.0, "median_bond_angstrom": 2.284}, "Zn": {"anions_around": 3.958, "median_bond_angstrom": 1.982}}, "largest_force_left_ev_angstrom": 0.043, "structure_from_learned_potential": {"lattice_angstrom": [[11.826, 0.0, 0.0], [0.0, 11.826, 0.0], [0.0, 0.0, 11.826]], "sites_fractional": [["Y", 0.9817, 0.6234, 0.861], ["Zn", 0.1982, 0.0282, 0.0699], ["O", 0.6544, 0.8623, 0.6455], ["O", 0.9277, 0.8985, 0.2539], ["Zn", 0.7719, 0.9072, 0.5357], ["Y", 0.1089, 0.4675, 0.6267], ["O", 0.0379, 0.0083, 0.4586], ["Zn", 0.5088, 0.5723, 0.2924], ["Zn", 0.0654, 0.2256, 0.1018], ["O", 0.225, 0.0843, 0.2278], ["O", 0.0262, 0.6263, 0.5393], ["O", 0.7668, 0.519, 0.5788], ["Zn", 0.1356, 0.0068, 0.5959], ["O", 0.3798, 0.1871, 0.8268], ["Y", 0.4935, 0.1189, 0.9586], ["O", 0.2494, 0.1035, 0.5109], ["Y", 0.4107, 0.357, 0.739], ["O", 0.733, 0.839, 0.9096], ["Zn", 0.3, 0.2601, 0.5298], ["Zn", 0.4006, 0.576, 0.543], ["O", 0.6768, 0.1435, 0.9973], ["O", 0.6457, 0.6348, 0.7952], ["Zn", 0.1918, 0.5086, 0.9455], ["O", 0.893, 0.8068, 0.5114], ["O", 0.8163, 0.244, 0.6675], ["O", 0.702, 0.313, 0.4412], ["O", 0.0941, 0.4693, 0.3225], ["Zn", 0.7654, 0.2755, 0.2837], ["Zn", 0.733, 0.7678, 0.7564], ["Zn", 0.6972, 0.2527, 0.8379], ["Zn", 0.0163, 0.6083, 0.3616], ["Zn", 0.1497, 0.1014, 0.371], ["O", 0.4955, 0.9502, 0.8778], ["O", 0.473, 0.2871, 0.5751], ["O", 0.1413, 0.7645, 0.341], ["Y", 0.8123, 0.5567, 0.1913], ["Zn", 0.6729, 0.0441, 0.386], ["Zn", 0.3089, 0.7951, 0.3525], ["O", 0.2387, 0.5418, 0.5026], ["Zn", 0.3741, 0.9934, 0.2161], ["Zn", 0.9115, 0.1659, 0.7764], ["O", 0.7226, 0.7238, 0.1634], ["Zn", 0.9091, 0.4085, 0.9176], ["Zn", 0.0992, 0.0506, 0.8385], ["Zn", 0.2899, 0.2343, 0.2005], ["O", 0.376, 0.767, 0.7771], ["O", 0.4845, 0.7683, 0.0468], ["Zn", 0.5942, 0.3903, 0.137], ["O", 0.2336, 0.9619, 0.8069], ["Zn", 0.6579, 0.1047, 0.1561], ["O", 0.6025, 0.2553, 0.2167], ["Zn", 0.4277, 0.6177, 0.0542], ["O", 0.4502, 0.4799, 0.4144], ["Zn", 0.2988, 0.6213, 0.7955], ["O", 0.1426, 0.5883, 0.7772], ["O", 0.3064, 0.4016, 0.9071], ["Zn", 0.8607, 0.3994, 0.6409], ["O", 0.5427, 0.4827, 0.0191], ["Zn", 0.7356, 0.4711, 0.4203], ["O", 0.3771, 0.0056, 0.0606], ["Y", 0.2759, 0.4635, 0.3346], ["O", 0.8513, 0.2631, 0.9012], ["O", 0.7721, 0.1101, 0.276], ["O", 0.4295, 0.9663, 0.6256], ["Zn", 0.4019, 0.0486, 0.4795], ["Y", 0.9401, 0.1629, 0.5282], ["O", 0.8453, 0.5857, 0.371], ["Zn", 0.8964, 0.882, 0.8876], ["Y", 0.6472, 0.1963, 0.5941], ["O", 0.6297, 0.9421, 0.1482], ["O", 0.6765, 0.8778, 0.3891], ["Zn", 0.3879, 0.4066, 0.0523], ["O", 0.2436, 0.3441, 0.6521], ["O", 0.6086, 0.1322, 0.7637], ["O", 0.1481, 0.1463, 0.9679], ["O", 0.9014, 0.7622, 0.7591], ["O", 0.946, 0.763, 0.9927], ["O", 0.5553, 0.6503, 0.5701], ["O", 0.0386, 0.4855, 0.9907], ["O", 0.9319, 0.0347, 0.8774], ["O", 0.9566, 0.1168, 0.1095], ["O", 0.3916, 0.2444, 0.0704], ["Zn", 0.1803, 0.6984, 0.5063], ["Zn", 0.9835, 0.356, 0.3605], ["O", 0.0409, 0.1129, 0.6841], ["Zn", 0.7792, 0.7167, 0.0085], ["Zn", 0.0073, 0.8614, 0.4013], ["Zn", 0.5998, 0.8841, 0.9902], ["O", 0.0083, 0.1934, 0.3495], ["O", 0.1822, 0.8695, 0.0618], ["O", 0.4713, 0.7274, 0.3128], ["Zn", 0.3527, 0.0531, 0.7454], ["Zn", 0.2666, 0.2465, 0.9381], ["O", 0.147, 0.8411, 0.6045], ["O", 0.992, 0.6211, 0.1901], ["O", 0.3959, 0.935, 0.3585], ["O", 0.5432, 0.1215, 0.4408], ["O", 0.2893, 0.6433, 0.966], ["Zn", 0.7654, 0.8637, 0.2465], ["O", 0.7745, 0.069, 0.5247], ["Zn", 0.3042, 0.8463, 0.656], ["Zn", 0.5739, 0.9723, 0.7351], ["Y", 0.0442, 0.7915, 0.1486], ["Zn", 0.6306, 0.5241, 0.6653], ["O", 0.4138, 0.5396, 0.71], ["O", 0.1696, 0.3377, 0.1402], ["Zn", 0.0031, 0.7788, 0.6363], ["O", 0.6461, 0.4879, 0.2657], ["Zn", 0.8432, 0.1242, 0.9987], ["O", 0.6166, 0.3903, 0.7807], ["Zn", 0.9316, 0.07, 0.2617], ["Y", 0.3347, 0.8459, 0.9477], ["Zn", 0.6563, 0.5081, 0.9021], ["Y", 0.5265, 0.8114, 0.4874], ["O", 0.3792, 0.5152, 0.1813], ["O", 0.3247, 0.2861, 0.3572], ["O", 0.9444, 0.4692, 0.7626], ["O", 0.8774, 0.3805, 0.2293], ["O", 0.8029, 0.5459, 0.9797], ["Y", 0.5164, 0.3072, 0.3865], ["O", 0.345, 0.7519, 0.5148], ["Zn", 0.8541, 0.6467, 0.5241], ["O", 0.9822, 0.355, 0.5293], ["Zn", 0.5605, 0.7929, 0.1937], ["Zn", 0.0577, 0.4653, 0.1559], ["Zn", 0.5064, 0.6887, 0.7309]]}, "structure_after_r2scan": {"lattice_angstrom": [[11.616, -0.027, 0.15], [-0.027, 12.139, -0.208], [0.15, -0.208, 11.764]], "sites_fractional": [["Y", 0.9561, 0.609, 0.8735], ["Zn", 0.2021, 0.0269, 0.0655], ["O", 0.6609, 0.8631, 0.6549], ["O", 0.9388, 0.8937, 0.2576], ["Zn", 0.779, 0.9104, 0.5435], ["Y", 0.1032, 0.4724, 0.6261], ["O", 0.0416, 0.0111, 0.4594], ["Zn", 0.5173, 0.5728, 0.2992], ["Zn", 0.0591, 0.214, 0.1027], ["O", 0.2293, 0.0869, 0.2247], ["O", 0.0216, 0.6204, 0.5355], ["O", 0.7667, 0.5206, 0.578], ["Zn", 0.1319, 0.0077, 0.5981], ["O", 0.377, 0.1964, 0.8172], ["Y", 0.4933, 0.1242, 0.9449], ["O", 0.2566, 0.1078, 0.5103], ["Y", 0.4031, 0.3695, 0.7397], ["O", 0.7412, 0.8421, 0.9231], ["Zn", 0.3008, 0.2623, 0.5259], ["Zn", 0.4025, 0.5798, 0.549], ["O", 0.6712, 0.0978, 0.0065], ["O", 0.6357, 0.6431, 0.8034], ["Zn", 0.1853, 0.5119, 0.9402], ["O", 0.8945, 0.8045, 0.5139], ["O", 0.8037, 0.2485, 0.667], ["O", 0.7074, 0.3128, 0.4418], ["O", 0.0976, 0.4636, 0.3215], ["Zn", 0.7737, 0.2723, 0.2794], ["Zn", 0.7275, 0.773, 0.7689], ["Zn", 0.7006, 0.2786, 0.8129], ["Zn", 0.0143, 0.5984, 0.3603], ["Zn", 0.1549, 0.0998, 0.3717], ["O", 0.5078, 0.9474, 0.8833], ["O", 0.4714, 0.2865, 0.5744], ["O", 0.1492, 0.7634, 0.3391], ["Y", 0.8141, 0.5537, 0.1852], ["Zn", 0.6759, 0.0363, 0.3855], ["Zn", 0.3172, 0.7939, 0.3554], ["O", 0.2409, 0.5522, 0.5065], ["Zn", 0.3773, 0.9956, 0.2122], ["Zn", 0.8853, 0.1463, 0.7671], ["O", 0.7265, 0.7199, 0.1795], ["Zn", 0.9396, 0.3701, 0.8983], ["Zn", 0.0917, 0.0644, 0.8261], ["Zn", 0.2903, 0.2353, 0.1981], ["O", 0.3618, 0.7784, 0.7811], ["O", 0.4846, 0.7601, 0.0614], ["Zn", 0.5933, 0.3857, 0.1334], ["O", 0.2215, 0.9923, 0.743], ["Zn", 0.6526, 0.1002, 0.1707], ["O", 0.6098, 0.2559, 0.211], ["Zn", 0.4196, 0.6168, 0.0671], ["O", 0.4578, 0.4801, 0.42], ["Zn", 0.2825, 0.637, 0.7987], ["O", 0.1296, 0.5841, 0.787], ["O", 0.2983, 0.3998, 0.909], ["Zn", 0.8539, 0.398, 0.6316], ["O", 0.5397, 0.4773, 0.0221], ["Zn", 0.7415, 0.4662, 0.4172], ["O", 0.3836, 0.0119, 0.0568], ["Y", 0.2808, 0.4659, 0.3417], ["O", 0.8389, 0.2502, 0.9016], ["O", 0.777, 0.1121, 0.2816], ["O", 0.4481, 0.978, 0.6157], ["Zn", 0.4075, 0.0478, 0.4673], ["Y", 0.9367, 0.1657, 0.5221], ["O", 0.8408, 0.5854, 0.3681], ["Zn", 0.9095, 0.8728, 0.8962], ["Y", 0.637, 0.1915, 0.5884], ["O", 0.6353, 0.9372, 0.1694], ["O", 0.6814, 0.8782, 0.4003], ["Zn", 0.3824, 0.4083, 0.0513], ["O", 0.2411, 0.3553, 0.6444], ["O", 0.6094, 0.1408, 0.7685], ["O", 0.1509, 0.1371, 0.9623], ["O", 0.897, 0.7469, 0.7672], ["O", 0.9521, 0.7591, 0.9997], ["O", 0.5535, 0.6566, 0.5796], ["O", 0.0312, 0.468, 0.9884], ["O", 0.9261, 0.0232, 0.8648], ["O", 0.9515, 0.1056, 0.1032], ["O", 0.3946, 0.2491, 0.0643], ["Zn", 0.1792, 0.701, 0.5044], ["Zn", 0.9915, 0.347, 0.3561], ["O", 0.027, 0.1245, 0.6789], ["Zn", 0.7718, 0.7262, 0.0222], ["Zn", 0.018, 0.8609, 0.4092], ["Zn", 0.626, 0.9278, 0.0011], ["O", 0.0121, 0.1874, 0.343], ["O", 0.192, 0.8708, 0.0606], ["O", 0.4784, 0.723, 0.3231], ["Zn", 0.3518, 0.0835, 0.7079], ["Zn", 0.2622, 0.2484, 0.9402], ["O", 0.1338, 0.8364, 0.5965], ["O", 0.0002, 0.6134, 0.1882], ["O", 0.3997, 0.9329, 0.3488], ["O", 0.5458, 0.1274, 0.4254], ["O", 0.2861, 0.6409, 0.9717], ["Zn", 0.7752, 0.8541, 0.2602], ["O", 0.7721, 0.0671, 0.5294], ["Zn", 0.2936, 0.8573, 0.6585], ["Zn", 0.5755, 0.9779, 0.7366], ["Y", 0.0581, 0.7824, 0.1517], ["Zn", 0.6305, 0.5355, 0.6691], ["O", 0.4028, 0.5488, 0.7169], ["O", 0.1645, 0.3244, 0.1319], ["Zn", 0.9966, 0.7695, 0.6434], ["O", 0.6483, 0.4808, 0.2625], ["Zn", 0.8369, 0.11, 0.9931], ["O", 0.6097, 0.4053, 0.7775], ["Zn", 0.9345, 0.0594, 0.257], ["Y", 0.359, 0.841, 0.9633], ["Zn", 0.6498, 0.5205, 0.9063], ["Y", 0.5308, 0.8131, 0.4994], ["O", 0.3748, 0.5145, 0.1861], ["O", 0.3277, 0.2918, 0.3532], ["O", 0.9408, 0.4541, 0.7609], ["O", 0.8841, 0.3796, 0.2264], ["O", 0.7936, 0.564, 0.9835], ["Y", 0.5215, 0.3096, 0.3838], ["O", 0.3453, 0.7654, 0.5212], ["Zn", 0.8492, 0.6494, 0.5218], ["O", 0.9826, 0.3515, 0.525], ["Zn", 0.5628, 0.7943, 0.2017], ["Zn", 0.0566, 0.453, 0.1548], ["Zn", 0.4956, 0.6939, 0.7402]]}, "run_times": ["r²SCAN and HSE06 on the channel's crystal in our DFT code (4 atoms): 11 s on 16 vCPUs (Intel Xeon).", "melt, quench and vibrations of the glass with PET-MAD, 6 runs (126 atoms): 2,283 to 2,630 s each on 4 vCPUs (AMD EPYC).", "r²SCAN relaxation of the glass in our DFT code, 6 runs (126 atoms): 142 to 496 s each on 16 vCPUs (Intel Xeon).", "levels of the glass in our DFT code, once with HSE06 and twice with dielectric-dependent PBE0, 6 runs (126 atoms): 652 to 1,145 s each on 16 vCPUs (Intel Xeon).", "melt and quench of the insulator on the channel with PET-MAD, 10 runs (303 atoms): 1,214 to 1,772 s each on 16 vCPUs (AMD EPYC).", "r²SCAN relaxation of the stack in our DFT code, 10 runs (393 atoms): 318 to 1,704 s each on 16 vCPUs (Intel Xeon)."]}